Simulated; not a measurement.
{"formula": "AgNi5Te8", "space_group": "F-43m", "property": "relaxed structure and formation energy", "method": {"name": "r²SCAN", "program": "dft", "known_error": "On compounds other than oxides and halides in our tests, it missed measured formation enthalpies by 0.06 eV per atom and volumes by 1.6% on average. Its competing phases and elements may have used any of our builds. Put on one zero, their energies agreed within 0.13 meV per atom in nine of ten, but about one magnetic run in fifty ended in another state."}, "notes": ["A learned potential took the relaxation's first steps, and DFT finished it. No distortion of lower symmetry was looked for, except any that an order of spins or orbitals brings, so the crystal may be unstable against one.", "The values with spin–orbit coupling rest on a further run, with no atom moved. All the others leave it out.", "The hull is built from a list of measured and predicted phases of these elements, in the same method. Most of those were relaxed by a learned potential and then loosely by DFT, which in a few left the potential's cell as it was.", "In our tests the cohesive energies of 22 transition metals missed by 0.4 eV per atom on average, and a compound carries its elements' errors in proportion.", "The states at the Fermi level are averaged over about 0.1 eV.", "A label such as Ni1 counts that element's sites, in the structure's order.", "The formation energy is relative to fcc Ag, ferromagnetic fcc Ni and trigonal Te.", "Our list of phases has no other structure of this formula, so none was compared."], "structure": {"cell": {"a": 10.871}, "sites": [["Ag", "4a", 0, 0, 0], ["Ni", "4c", 0.25, 0.25, 0.25], ["Ni", "16e", 0.6244, 0.6244, 0.6244], ["Te", "16e", 0.3836, 0.3836, 0.3836], ["Te", "16e", 0.8593, 0.8593, 0.8593]], "relaxed_in": "r²SCAN", "before_relaxation": {"source": "a calculated one from the Alexandria database", "space_group": "F-43m", "cell": {"a": 10.938}, "sites": [["Ag", "4a", 0, 0, 0], ["Ni", "4c", 0.25, 0.25, 0.25], ["Ni", "16e", 0.6242, 0.6242, 0.6242], ["Te", "16e", 0.3841, 0.3841, 0.3841], ["Te", "16e", 0.8589, 0.8589, 0.8589]]}}, "values": {"formation_energy_eV_per_atom": -0.171, "energy_above_hull_meV_per_atom": 38, "cohesive_energy_eV_per_atom": 3.33, "band_gap_eV": 0.0, "states_at_fermi_level_per_eV_per_atom": 0.62, "unenhanced_sommerfeld_coefficient_mJ_per_K2_per_mol_of_atoms": 1.46, "density_g_per_cm3": 7.35, "volume_Å3_per_atom": 22.94, "magnetic_order": "none", "formation_energy_with_spin_orbit_eV_per_atom": -0.168, "band_gap_with_spin_orbit_eV": 0.0, "states_at_fermi_level_with_spin_orbit_per_eV_per_atom": 0.64, "dimensions_of_bonding": 3, "is_polar": false, "nearest_neighbours_Å": {"Ni–Te": 2.52, "Ag–Te": 2.65}, "neighbours": {"Ag": "4 Te at 2.65 Å [AgTe₄ tetrahedron]", "Ni1": "4 Te at 2.52 Å [NiTe₄ tetrahedron]", "Ni2": "6 Te (3 at 2.57 and 3 at 2.62 Å) [NiTe₆ octahedron, angles 82 to 96°]", "Te1": "4 Ni (1 at 2.52 and 3 at 2.62 Å)", "Te2": "3 Ni at 2.57 Å and 1 Ag at 2.65 Å"}, "shortest_distances_of_other_pairs_Å": {"Ni–Ni": 3.83}, "lowest_mixture_of_other_formulas": [{"formula": "Ni3Te4", "space_group": "Fd-3m", "share_of_atoms": 0.625, "formation_energy_eV_per_atom": -0.221, "structure_is_by_analogy": true}, {"formula": "NiTe2", "space_group": "P-3m1", "share_of_atoms": 0.268, "formation_energy_eV_per_atom": -0.225, "structure_is_from": "the Materials Project"}, {"formula": "Ag2Te", "space_group": "P2_1/c", "share_of_atoms": 0.107, "formation_energy_eV_per_atom": -0.103, "structure_is_from": "our own calculations"}], "energy_above_that_mixture_meV_per_atom": 38}, "notes_on_the_results": {"notes": ["Through its 4 Te, Ag shares corners with 12 Ni. Through its 4 Te, Ni1 shares corners with 12 Ni (Ni–Te–Ni 123°). Through its 6 Te, Ni2 shares edges with 6 Ni, and corners with 3 Ag and 3 Ni (Ni–Te–Ni 123°).", "Weak moments appear on a coarse mesh of k-points, but not on the finest."]}, "run_times": {"relaxation_and_ground_state": ["The learned potential PET-OMat, first guess at the structure, which DFT may not use (14 atoms): 8 s on 4 vCPUs (Intel Xeon).", "r²SCAN single point, 7 runs (14 atoms): from 14 s (3×3×3 k-mesh, spin-polarised) to 40 s (7×7×7 k-mesh) on 4 vCPUs, summing to 3.8 min.", "r²SCAN single point, 6 runs (spin-polarised): from 16 s (14 atoms, 7×7×7 k-mesh) to 1.7 min (28 atoms, 64 k-points, light settings) on 16 vCPUs, summing to 6.2 min.", "r²SCAN relaxation, 2 runs (14 atoms): 15 s (7×7×7 k-mesh, 4 steps) and 48 s (5×5×5 k-mesh, spin-polarised, 5 steps) on 16 vCPUs (Intel Xeon).", "r²SCAN single point with band energies (14 atoms, 5×5×5 k-mesh, bands at 47 k-points): 25 s on 16 vCPUs (Intel Xeon).", "r²SCAN single point with density of states (14 atoms, 4×4×4 k-mesh, 8×8×8 k-mesh for the density of states): 34 s on 4 vCPUs (Intel Xeon).", "r²SCAN+SOC single point with density of states (14 atoms, 4×4×4 k-mesh, 8×8×8 k-mesh for the density of states): 35 s on 16 vCPUs (Intel Xeon).", "Together these used 2.5 vCPU-hours."]}}